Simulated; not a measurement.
{"formula": "Ag2CdSiS4", "space_group": "Pmn2_1", "property": "point defect", "of": {"defect": "Sr on Ag's site"}, "method": {"name": "r²SCAN supercell at one k-point, searched from several starting structures in PBEsol, corrected for its size, and set against HSE06's band edges", "program": "VASP 6.6.1, with our DFT code for the band edges and the permittivity, and pydefect 0.10.1 for the correction", "known_error": "Twenty donors' levels were 0.15 eV from measured ones on average, but the seven deeper than 0.1 eV were 0.4 off and the worst 1.4; formation energies were 0.5 eV off for Schottky and Frenkel pairs, nearly all in halides, and a like calculation of neutral oxygen vacancies was 0.8 eV off."}, "notes": ["Charges from +1 to −1 were calculated, in a supercell of 48 atoms whose images lie 9.7 Å apart. There, at one mean-value k-point, away from Γ, VASP relaxed eight defect structures with PBEsol, and then, with r²SCAN, the best at each charge that the defect held. A relaxation stops, often at its first step in the second functional, once it is predicted to gain under 4 meV more in the first or 8 meV in the second, and that gain is counted. One that runs out of steps may have up to 50 meV left. The size correction (after Kumagai and Oba) uses a static permittivity of 8.1 to 9.3 by axis.", "Only the nearest neighbours are listed, so longer bonds may be left out.", "The remaining notes are on the crystal's structure and ground state.", "r²SCAN puts Cu's and Ag's filled d levels too high, so such a compound's gap is typically 0.6 to 1.1 eV too narrow, and can close."], "caution": "Some of these results are doubtful; see the notes after them.", "structure": {"cell": {"a": 7.649, "b": 7.043, "c": 6.607}, "sites": [["Ag", "4b", 0.2397, 0.1732, 0], ["Cd", "2a", 0, 0.3631, 0.4813], ["Si", "2a", 0, 0.6766, 0.9833], ["S", "2a", 0, 0.3945, 0.8677], ["S", "2a", 0, 0.6814, 0.3056], ["S", "4b", 0.2263, 0.828, 0.8799]], "relaxed_in": "r²SCAN", "starting_structure": "a calculated one from the Materials Cloud three-dimensional crystals database, as copied in the data set Massive Atomic Diversity"}, "values": {"host_band_gap_eV": 2.2, "stable_charges": [1, 0], "further_charges_may_be_stable": true, "transition_levels": [{"charges": "+1/0", "above_valence_band_eV": null, "below_conduction_band_eV": null}], "formation_energy_with_fermi_level_at_valence_band_top_eV": {"+1": 0.35, "0": null}, "formation_energy_with_fermi_level_in_mid_gap_eV": 1.46, "growth_for_these_energies": {"favours_the_defect": "most", "chemical_potentials_from_elements_at_0_K_eV": {"Sr": -4.68, "Ag": 0.0}, "in_equilibrium_with": ["elemental Ag", "solid SrCdSiS₄ from our own calculations"]}}, "ground_state": {"method": "r²SCAN", "program": "our DFT code", "energy_above_hull_meV_per_atom": 0, "magnetic_order": "none"}, "notes_on_the_results": {"notes": ["Aligned by the mean electrostatic potential, HSE06's valence-band top lies 0.50 eV below r²SCAN's, and its conduction-band bottom 0.20 eV above r²SCAN's, whose gap is 1.51 eV with the supercell's settings. Unless it is said below, a deep level stays put while those edges move, so its depth changes by that edge's shift.", "The level (+1/0) isn't settled: at a charge of 0, not every starting structure settled in the search for a distortion that traps its electron. It isn't known whether the defect can turn negative.", "At a charge of +1, it has 4 S at 2.79 to 2.83 Å, where Ag had 4 S at 2.52 to 2.58 Å.", "These further numbers aren't settled. With a calculated band mass of 0.23 free-electron masses, a hydrogen-like model would bind the electron at a charge of 0 by roughly 0.04 eV.", "These numbers aren't settled, and are only for information. With the Fermi level at the valence-band top, the formation energy came out at 2.52 eV or less at a charge of 0. A bound isn't a run's energy, but that of the next charge with a weakly bound carrier added."]}, "run_times": {"this_property": ["Our DFT code, r²SCAN single point (16 atoms, 36 k-points): 16 s on 4 vCPUs (AMD EPYC).", "Our DFT code, HSE06 single point (16 atoms, 36 k-points): 73 s on 16 vCPUs (AMD EPYC).", "Our DFT code, r²SCAN single point with band energies (16 atoms, 54 k-points, bands at 4 k-points): 20 s on 4 vCPUs (AMD EPYC).", "Our DFT code, r²SCAN DFPT Γ-point phonons, permittivity and Born charges with their ground state (16 atoms, 48 k-points, further k-points of its own for the field's response): 98 s on 16 vCPUs (AMD EPYC).", "pydefect, finite-size charge corrections, 8 runs: 2 to 4 s each on 4 vCPUs, summing to 22 s.", "Its runs, timed or not, include those on the perfect crystal, and any on an element, but not those behind its hull of competing phases."]}}